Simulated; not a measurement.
{"formula": "Li2PtI6", "space_group": "R-3", "property": "relaxed structure and formation energy", "method": {"name": "r²SCAN+rVV10", "program": "our DFT code", "known_error": "On layered crystals in our tests, it missed measured formation enthalpies by 0.08 eV per atom and volumes by 1.9% on average. Its competing phases and elements may have used any of our builds. Put on one zero, their energies agreed within 0.13 meV per atom in nine of ten, but about one magnetic run in fifty ended in another state."}, "notes": ["A learned potential took the relaxation's first steps, and DFT finished it. No distortion of lower symmetry was looked for, except any that an order of spins or orbitals brings, so the crystal may be unstable against one.", "The values with spin–orbit coupling rest on a further run, with no atom moved. All the others leave it out. In our tests on six compounds, our DFT code and VASP differed by 0.01 eV per atom on average in the coupling's effect on the formation energy.", "The hull is built from a list of measured and predicted phases of these elements, in the same method. Most of those were relaxed by a learned potential and then loosely by DFT, which in a few left the potential's cell as it was.", "In our tests the cohesive energies of 22 transition metals missed by 0.4 eV per atom on average, and a compound carries its elements' errors in proportion.", "The formation energy is relative to bcc Li, fcc Pt and solid I₂.", "In our tests on compounds of Rh, Ir, Pd, Pt or Au with oxygen or a halogen, the gap in r²SCAN+rVV10 was typically 30 to 50% narrower than HSE06's, which may itself be too wide.", "With spin–orbit coupling a gap in r²SCAN+rVV10 is usually too narrow, so it needn't be nearer the real one than the gap without."], "structure": {"cell": {"a": 7.084, "c": 19.697}, "sites": [["Li", "6c", 0, 0, 0.3303], ["Pt", "3a", 0, 0, 0], ["I", "18f", 0.0098, 0.313, 0.0802]], "relaxed_in": "r²SCAN+rVV10", "before_relaxation": {"source": "a calculated one, made by putting other elements into a structure from the Materials Project or the Crystallography Open Database and relaxing it with the learned potential PET-OMat", "space_group": "R-3", "cell": {"a": 7.205, "c": 21.315}, "sites": [["Li", "6c", 0, 0, 0.3296], ["Pt", "3a", 0, 0, 0], ["I", "18f", 0.0113, 0.3108, 0.0743]]}}, "values": {"formation_energy_eV_per_atom": -0.723, "energy_above_hull_meV_per_atom": 0, "cohesive_energy_eV_per_atom": 2.73, "band_gap_eV": 1.25, "gap_is_direct": false, "least_direct_gap_eV": 1.5, "density_g_per_cm3": 5.65, "volume_Å3_per_atom": 31.71, "magnetic_order": "none", "formation_energy_with_spin_orbit_eV_per_atom": -0.706, "band_gap_with_spin_orbit_eV": 0.96, "least_direct_gap_with_spin_orbit_eV": 1.26, "dimensions_of_bonding": 2, "is_polar": false, "nearest_neighbours_Å": {"Pt–I": 2.7, "Li–I": 2.91}, "neighbours": {"Li": "6 I (3 at 2.91 and 3 at 2.93 Å) [LiI₆ octahedron, angles 82 to 96°]", "Pt": "6 I at 2.70 Å [PtI₆ octahedron]", "I": "1 Pt at 2.70 Å and 2 Li at 2.91 and 2.93 Å"}, "lowest_mixture_of_other_formulas": [{"formula": "PtI4", "space_group": "Pbca", "share_of_atoms": 0.556, "formation_energy_eV_per_atom": -0.167, "structure_is_from": "the Materials Project"}, {"formula": "LiI", "space_group": "Fm-3m", "share_of_atoms": 0.444, "formation_energy_eV_per_atom": -1.365, "structure_is_from": "the Materials Project"}], "energy_above_that_mixture_meV_per_atom": -23}, "notes_on_the_results": {"notes": ["Through its 6 I, Li shares edges with 3 Li and 3 Pt. Through its 6 I, Pt shares edges with 6 Li.", "The strongest bonds, judged by their lengths, form layers, and the shortest contact between those is I–I at 4.12 Å.", "Another structure of this formula, one built by analogy with a form of Li₂UI₆, in space group P-31c, lies 1 meV per atom above the crystal, which counts as a tie, and has nearly the same volume.", "No moments survive from a start with parallel spins.", "The band gap is indirect, from Γ to a point near k = (0.36, −0.23, 1.07). The least direct gap lies at a point near k = (0.39, −0.22, 0.61). Here k is in the reciprocal axes of the conventional cell."]}, "run_times": {"relaxation_and_ground_state": ["Our DFT code, r²SCAN+rVV10 single point, 2 runs (9 atoms): 5 s (25 k-points) and 23 s (50 k-points, spin-polarised) on 4 vCPUs (Intel Xeon).", "Our DFT code, r²SCAN+rVV10 relaxation, 2 runs (9 atoms): 5 s (50 k-points, 7 steps) and 11 s (162 k-points, 2 steps) on 16 vCPUs.", "Our DFT code, r²SCAN+rVV10 single point with band energies, 2 runs (9 atoms, 50 k-points, bands at 41 k-points): 9 to 20 s each on 4 vCPUs.", "Our DFT code, r²SCAN+rVV10+SOC single point with band energies, 2 runs (9 atoms, 25 k-points): 6 s (bands at 10 k-points) and 7 s (with a search for the band edges over many further k-points) on 16 vCPUs.", "Together these used 12 vCPU-minutes."]}}